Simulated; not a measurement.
{"formula": "Na2ThF6", "space_group": "P321", "property": "electronic permittivity and Born charges", "method": {"name": "HSE06 perturbation theory, with the ions held, on the structure from r²SCAN", "program": "dft", "known_error": "In our tests of HSE06 on 19 crystals without moments, the electronic permittivity was typically 2% from the measured one, and at worst 35% too low."}, "notes": ["The indices and the reflectance, at normal incidence, hold well below the gap and above the vibrations, and the polarisability is by Clausius and Mossotti's relation. A single permittivity is a mean over directions, and the single index and the reflectance follow from the mean electronic permittivity. The principal indices are listed lowest first, and the birefringence is their spread.", "Tensors have x along a and y in the plane of a and b, and a Born tensor is that of the atom at its site's listed position, with a row for each direction of the field. An element's sites are numbered in the structure's order.", "The structure's stability wasn't tested in HSE06.", "The values leave out spin–orbit coupling.", "The remaining notes are on the crystal's structure and ground state.", "The gap of a halide in r²SCAN is typically 25 to 35% too narrow, by our tests.", "With spin–orbit coupling a gap in r²SCAN is usually too narrow, so it needn't be nearer the real one than the gap without."], "structure": {"cell": {"a": 5.946, "c": 3.838}, "sites": [["Na", "2d", "1/3", "2/3", 0.4111], ["Th", "1a", 0, 0, 0], ["F", "3e", 0.618, 0, 0], ["F", "3f", 0.2536, 0, 0.5]], "relaxed_in": "r²SCAN", "starting_structure": "a calculated one from the Materials Project"}, "values": {"electronic_permittivity": 2.21, "refractive_index": 1.49, "principal_refractive_indices": [1.473, 1.473, 1.516], "birefringence": 0.042, "reflectance_below_the_gap": 0.038, "electronic_polarisability_Å3_per_formula_unit": 8.07, "electronic_permittivity_tensor": [[2.17, 0, 0], [0, 2.17, 0], [0, 0, 2.3]], "born_charges_e": [{"site": "Na", "mean": 1.12, "tensor": [[1.16, 0.03, 0], [-0.03, 1.16, 0], [0, 0, 1.05]]}, {"site": "Th", "mean": 4.96, "tensor": [[4.6, 0, 0], [0, 4.6, 0], [0, 0, 5.68]]}, {"site": "F1", "mean": -1.18, "tensor": [[-1.91, 0, 0], [0, -0.77, 0.03], [0, 0.03, -0.85]]}, {"site": "F2", "mean": -1.22, "tensor": [[-1.24, 0, 0], [0, -0.7, -0.01], [0, -0.02, -1.74]]}]}, "ground_state": {"method": "r²SCAN", "program": "dft", "energy_above_hull_meV_per_atom": 0, "magnetic_order": "none"}, "run_times": {"this_property": ["HSE06 single point (9 atoms, 36 k-points): 11 s on 16 vCPUs (AMD EPYC).", "HSE06 DFPT permittivity and Born charges with their ground state (9 atoms, 36 k-points, further k-points of its own for the field's response): 30 s on 16 vCPUs (AMD EPYC).", "Together these used 11 vCPU-minutes."]}}